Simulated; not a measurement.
{"step": "NH3* → NH2* + H*", "covered_by": "acac*, 2 in the cell, or 1.3 a nm²", "abbreviations": {"acac": "acetylacetonate, C5H7O2"}, "face": "Rh(111)", "about": "Part of a network of reactions for the thermal atomic layer deposition of Rh on itself. The slab was cut from the crystal at rev-vdW-DF2's lattice (a = 3.811 Å), and is 6.6 Å thick, with its lowest 50% of atoms held. In rev-vdW-DF2's tests of this slab with Cl, CO and an adatom, a finer k-mesh than the energies' moved an energy of adsorption by up to 0.01 eV (0.6%), a wider cell (where the site was the same) by 0.04 eV (2.1%), and more held layers by 0.06 eV (3.0%), where the percentages are of those energies' mean size. The clean slab has no moment in rev-vdW-DF2, but r²SCAN+rVV10 has a magnetic state that is 3 meV an atom lower, which isn't used.", "method": "Plane-wave PAW DFT in our DFT code. rev-vdW-DF2 made the structures and vibrations, from starts that learned potentials proposed, and r²SCAN+rVV10, optB88-vdW and RPBE are single points on those structures. optB88-vdW is close kin to rev-vdW-DF2, so their agreement shows little. RPBE has no dispersion, so it binds large fragments too weakly, to the slab and to each other. A star marks what is adsorbed. Energies are electronic, with no zero-point energy unless they say so. PET-MAD ran with D3 dispersion. The slab is Rh100, with its lowest 50 atoms held, in a cell of 1.57 nm² by 25 Å, with a dipole correction. Its k-mesh is 2×2 shifted for structures and 3×3 for energies, which are extrapolated from a Gaussian smearing of 0.2 eV. Each energy had a search for lower electronic states. rev-vdW-DF2's also tested for a magnet, and the other methods have spin only where it found one. In a bond or a structure the slab's atoms are marked (s) and the layer's (l), and z is from the slab's highest atom under the layer alone. Atoms count as bonded within 1.22 times the sum of their covalent radii plus 0.1 Å, and hollows of different stacking aren't told apart. Wavenumbers are with the slab held still, so by the reduced mass the stretch of a bond to one of its atoms is too low, by up to about half where that atom is much the lighter. The layer is held still too, so the stretch of a heavy atom's bond to one of its light atoms can be several times too low. The layer's copies are spectators, and whatever the equation names is added to them. Every structure has that same count, which stay whole on the slab but are arranged anew, and its energy is taken against the layer alone, as its own search arranged it, which needn't be the lowest way. What is added can squeeze the spectators into the rest of a small cell, which can cost more than on a wide face at this coverage. Only a metal atom that is added, bare or in a complex, may bond to spectators, and not if one of its ligands is their like. Any other bond to one counts as another species, and so as another step. Whether such a layer would form, or last at a process's temperature, isn't tested here. Each reactant and product is at its lowest found, in a cell of its own with the whole layer.", "the_layer_alone_in_rev-vdW-DF2": {"copies_by_their_bonds": {"C to 1 Rh (×3); O to 1 Rh; O to 2 Rh": 2}}, "search": "The learned potential PET-MAD began 18 scans and 40 guesses with the bonds half made, tried tops in 112 further arrangements of the spectators, and refined the lowest. DFT tried 3 of its lowest paths, and a lower one may exist. Moves between sites, of the spectators too, are taken to be faster than the step.", "known_errors": ["Against 15 barriers of small molecules on Ru, Rh, Ir and NiAl, derived from measurements (three are those of functionals that match molecular beams, one of them RPBE), the mean absolute error was 0.41 eV (46% of the mean size) in rev-vdW-DF2, 0.50 (55%) in r²SCAN+rVV10, 0.35 (39%) in optB88-vdW and 0.16 (18%) in RPBE. On average rev-vdW-DF2 put the 7 from the gas 0.56 eV (77%) too low, the 5 splittings on the surface 0.29 eV (31%) too low and the 3 recombinations 0.28 eV (22%) too high. In rev-vdW-DF2, 29 differences between them of over 0.2 eV (0.87 on average) were 58% off, and 86% had the right sign. So rev-vdW-DF2 missed our pass mark (0.2 eV and 25%, with differences under 50% off and 85% right in sign). RPBE met it. Trends between faces are barely tested. No measured case had a halogen, a precursor or a large ligand, or was on Mo or a silicide.", "That check is of clean faces. Among spectators only two values were checked, water's binding among O on Ru and CO's barrier to burning among O on Rh (with 0.44 of a layer, against the measured 0.5), and the mean absolute error was 0.18 eV (20% of the mean size) in rev-vdW-DF2, 0.33 (37%) in r²SCAN+rVV10, 0.18 (21%) in optB88-vdW and 0.27 (30%) in RPBE. These are too few for a pass.", "A lower arrangement may exist. A fragment that is no step's reactant has seldom had such a start.", "Of 161 random states and tops on covered faces, a search twice as long from another seed found one lower by over 0.1 eV for 29 (18%), by 1.12 eV at most, and only a higher one for 25. It found one for 1 of the 2 that had none.", "In 14 random cases with no spin in the narrower cells, VASP's r²SCAN+rVV10 gave the saddles' heights over their two ends within 0.008 eV of this program's on average (1.0% of their mean size), and 0.04 eV at worst."], "outcome": "The top is a saddle that was converged on DFT's forces, with a negative curvature along its mode. DFT relaxations from its two sides gave the structures before and after it. Those could stop at 0.05 eV/Å, so either may be a shelf and no true minimum.", "top_above_the_reactants_eV": {"covered": {"rev-vdW-DF2": 1.42, "r²SCAN+rVV10": 1.47, "optB88-vdW": 1.47, "RPBE": 1.53, "range": "0.11 eV, 7% of their mean size (0.05 eV without RPBE)"}, "clean": {"rev-vdW-DF2": 1.37, "r²SCAN+rVV10": 1.38, "optB88-vdW": 1.42, "RPBE": 1.52}}, "top_above_the_free_molecule_eV": {"covered": {"rev-vdW-DF2": 0.13, "r²SCAN+rVV10": 0.05, "optB88-vdW": 0.16, "RPBE": 0.86, "range": "0.81 eV, 270% of their mean size (0.11 eV without RPBE)", "signs": "agree"}, "clean": {"rev-vdW-DF2": 0.23, "r²SCAN+rVV10": 0.12, "optB88-vdW": 0.29, "RPBE": 0.93}}, "top_above_the_products_eV": {"covered": {"rev-vdW-DF2": 1.15, "r²SCAN+rVV10": 1.27, "optB88-vdW": 1.13, "RPBE": 1.1, "range": "0.17 eV, 15% of their mean size (0.14 eV without RPBE)"}, "clean": {"rev-vdW-DF2": 1.23, "r²SCAN+rVV10": 1.33, "optB88-vdW": 1.24, "RPBE": 1.22}}, "reaction_energy_eV": {"covered": {"rev-vdW-DF2": 0.26, "r²SCAN+rVV10": 0.2, "optB88-vdW": 0.34, "RPBE": 0.43, "range": "0.23 eV, 75% of their mean size (0.14 eV without RPBE)", "signs": "agree"}, "clean": {"rev-vdW-DF2": 0.13, "r²SCAN+rVV10": 0.05, "optB88-vdW": 0.19, "RPBE": 0.29}}, "rise_of_the_top_from_the_clean_face_eV": {"rev-vdW-DF2": -0.1, "r²SCAN+rVV10": -0.07, "optB88-vdW": -0.13, "RPBE": -0.07, "range": "0.06 eV, of values near zero (0.06 eV without RPBE)", "signs": "agree"}, "rates": {"about": "By transition-state theory, at kT/h over the highest in free energy of the top and the two sides, with no tunnelling, diffusion or count of equivalent paths. Where two fragments meet, a constant is per site, and is to be multiplied by both coverages. The adsorbate's atoms vibrate harmonically on a rigid slab, with imaginary modes and those under 50 cm⁻¹ raised to that, which understates the entropy of what is loosely bound. They leave out the layer's own vibrations and the entropy of its arrangements.", "°C": [200, 300, 400], "forward": {"rev-vdW-DF2_zero_point_change_to_the_top_eV": -0.26, "rev-vdW-DF2_prefactor_over_the_top_at_300_°C_per_s": "6.3e+12", "log10_rate_constant_per_s": {"rev-vdW-DF2": [0.4, 2.7, 4.2], "r²SCAN+rVV10": [-0.2, 2.1, 3.8], "optB88-vdW": [-0.1, 2.2, 3.9], "RPBE": [-0.8, 1.6, 3.4], "range": [1.2, 1.1, 0.8], "range_without_RPBE": [0.6, 0.6, 0.4]}}, "backward": {"rev-vdW-DF2_zero_point_change_to_the_top_eV": -0.09, "rev-vdW-DF2_prefactor_over_the_top_at_300_°C_per_s": "3.2e+13", "log10_rate_constant_per_s": {"rev-vdW-DF2": [2.1, 4.2, 5.7], "r²SCAN+rVV10": [0.8, 3.1, 4.8], "optB88-vdW": [2.4, 4.4, 5.8], "RPBE": [2.6, 4.6, 6.0], "range": [1.8, 1.5, 1.2], "range_without_RPBE": [1.6, 1.3, 1.0]}}, "from_the_gas": {"about": "Of an ideal gas that is trapped at every collision, and then either leaves or takes this step, on 15 sites a nm². It assumes a free way to where the path begins, which may be a ready hole in the layer, so the real chance may be orders of magnitude lower.", "collisions_per_site_and_s_at_10_Pa": [20000.0, 18000.0, 16000.0], "log10_chance_per_collision_if_the_way_in_is_free": {"rev-vdW-DF2": [-3.0, -2.9, -2.8], "r²SCAN+rVV10": [-2.1, -2.2, -2.2], "optB88-vdW": [-3.4, -3.2, -3.1], "RPBE": [-10.7, -9.3, -8.3], "range": [8.6, 7.1, 6.1], "range_without_RPBE": [1.3, 1.0, 0.9]}}}, "in_rev-vdW-DF2": {"apart": {"NH3*": "N to 1 Rh", "H*": "H to 3 Rh", "NH2*": "N to 2 Rh"}, "along_the_path": {"before": {"eV_against_the_top_on_the_structures_mesh": -1.42, "parting_N1–H3_Å": 1.02, "bonded": "N to 1 Rh"}, "top": {"eV_against_the_top_on_the_structures_mesh": 0.0, "parting_N1–H3_Å": 1.68, "bonded": "N to 1 Rh; H to 2 Rh"}, "after": {"eV_against_the_top_on_the_structures_mesh": -1.19, "parting_N1–H3_Å": 4.45, "bonded": "N to 2 Rh; H to 3 Rh"}}, "at_the_top": {"bonds_to_the_slab_Å": {"N1–Rh(s)": [1.99], "H3–Rh(s)": [1.82, 1.84]}, "own_bonds_Å": {"N1–H2": 1.03, "N1–H4": 1.02}, "bader_charge_e": -0.13, "bader_charges_e": {"N1": -0.96, "H2": 0.41, "H3": 0.04, "H4": 0.38}, "work_function_eV": {"the_layer_alone": 4.63, "with_it": 4.43}, "wavenumbers_cm-1": "879i 127 190 444 487 505 657 734 966 1433 3324 3473", "to_the_nearest_spectators_Å": ["H2–O(l) 2.09", "H3–O(l) 3.00"], "structure_Å": "N1 0.00 0.00 1.80; H2 -0.60 0.67 2.30; H3 1.35 0.66 1.05; H4 0.44 -0.69 2.41; Rh(s) -0.42 -0.42 -0.10; Rh(s) 2.33 -0.40 -0.09; Rh(s) 0.99 1.97 -0.17; O(l) -1.94 2.21 1.87; O(l) 3.34 -1.53 1.56"}}, "notes": ["Some of the clean face's values are from a cell of another width."], "doubts": ["The barrier to getting through the layer from the gas has no estimate here, and may be what limits this step."], "run_times": ["a search for a fragment's layers with the learned potential PET-MAD (226 atoms): 5,466 s on 16 vCPUs (AMD EPYC).", "anneals by molecular dynamics, and relaxations with a learned potential, and not DFT (128 atoms): 128 s on one shared H100.", "relaxations with a learned potential, and not DFT (128 atoms): 2 s on one shared H100.", "rev-vdW-DF2 relaxation of a slab in our DFT code, 4 runs (128 atoms): 183 to 239 s each on 16 vCPUs (AMD EPYC).", "rev-vdW-DF2 single point on a slab in our DFT code, with a search for lower electronic states, 4 runs (128 to 132 atoms): 55 to 1,059 s each on 16 vCPUs (AMD EPYC).", "a search for a fragment's poses with the learned potential PET-MAD (104 atoms): 98 s on 16 vCPUs (AMD EPYC).", "a search for a step's saddles with the learned potential PET-MAD, 2 runs (104 to 132 atoms): 1,232 to 2,269 s each on 16 vCPUs (AMD EPYC).", "a search for a fragment's poses among spectators with the learned potential PET-MAD (132 atoms): 542 s on 16 vCPUs (AMD EPYC).", "rev-vdW-DF2 search for a saddle and its ends in our DFT code, with the learned potential PET-MAD choosing the steps (132 atoms): 2,254 s on 16 vCPUs (AMD EPYC).", "r²SCAN+rVV10 single point on a slab in our DFT code, with a search for lower electronic states, 2 runs (128 to 132 atoms): 434 to 1,374 s each on 16 vCPUs (AMD EPYC, Intel Xeon).", "optB88-vdW single point on a slab in our DFT code, with a search for lower electronic states, 2 runs (128 to 132 atoms): 114 to 118 s each on 16 vCPUs (AMD EPYC).", "RPBE single point on a slab in our DFT code, with a search for lower electronic states, 2 runs (128 to 132 atoms): 87 to 96 s each on 16 vCPUs (AMD EPYC).", "rev-vdW-DF2 force constants of an adsorbate by finite differences in our DFT code (132 atoms): 762 s on 16 vCPUs (AMD EPYC)."]}